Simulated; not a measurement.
{"formula": "RbGdCdSe3", "space_group": "Cmcm", "property": "band gap", "method": {"name": "HSE06, without phonons or spin–orbit coupling", "program": "dft", "known_error": "In our tests on 150 semiconductors to which it gave 1 to 4 eV, HSE06 missed the measured gap by 0.3 eV on average, and was up to about 1 eV too narrow in ionic ones."}, "notes": ["Whether the gap is direct is judged in the zone of the magnetic cell, which is twice as large as the crystal's primitive cell and folds its bands.", "HSE06 with spin–orbit coupling isn't set up here for magnets.", "The remaining notes are on the crystal's structure and ground state.", "r²SCAN+rVV10 can choose the wrong magnetic order, or give one to a crystal that really has none."], "values": {"band_gap_eV": 3.0, "gap_type": "direct", "least_direct_gap_eV": 3.0, "band_gap_with_spin_orbit_eV": null}, "structure": {"cell": {"a": 4.268, "b": 15.063, "c": 11.124}, "sites": [["Rb", "4c", 0, 0.2549, 0.25], ["Gd", "4a", 0, 0, 0], ["Cd", "4c", 0, 0.5405, 0.25], ["Se", "4c", 0, 0.9335, 0.25], ["Se", "8f", 0, 0.3726, 0.5489]], "relaxed_in": "r²SCAN+rVV10", "starting_structure": "a calculated one, made by putting other elements into a structure from the Materials Project or the Crystallography Open Database and relaxing it with the learned potential PET-OMat"}, "ground_state": {"method": "r²SCAN+rVV10", "program": "dft", "energy_above_hull_meV_per_atom": 17, "band_gap_eV": 2.53, "magnetic_order": "antiferromagnetic"}, "run_times": {"this_property": ["HSE06 single point with band energies (24 atoms, 12 k-points, bands at 7 k-points, spin-polarised): 1.7 min on 32 vCPUs (Intel Xeon).", "PBEsol+U single point (24 atoms, 4 k-points, spin-polarised): 17 s on 4 vCPUs (Intel Xeon Platinum 8488C).", "HSE06 single point (24 atoms, 12 k-points, spin-polarised): 1.7 min on 32 vCPUs (Intel Xeon).", "Together these used 1.8 vCPU-hours."]}}